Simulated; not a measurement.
{"formula": "NbAtCl3", "space_group": "Immm", "property": "relaxed structure and formation energy", "method": {"name": "r²SCAN+rVV10", "program": "our DFT code", "known_error": "On crystals of molecules or chains in our tests, it missed measured formation enthalpies by 0.07 eV per atom and volumes by 3% on average."}, "notes": ["A learned potential took the relaxation's first steps, and DFT finished it. No distortion of lower symmetry was looked for, except any that an order of spins or orbitals brings, so the crystal may be unstable against one.", "The values with spin–orbit coupling rest on a further run, with no atom moved. All the others leave it out. In our tests on six compounds, our DFT code and VASP differed by 0.01 eV per atom on average in the coupling's effect on the formation energy.", "The hull is built from a list of measured and predicted phases of these elements, in the same method. Most of those were relaxed by a learned potential and then loosely by DFT, which in a few left the potential's cell as it was.", "A label such as Cl1 counts that element's sites, in the structure's order.", "The formation energy is relative to bcc Nb, solid At₂ (a calculated form, as the solid has never been made) and Cl₂ molecules.", "Nearly all the compounds of At from which the hull is built are copies of like elements' compounds, so a missing competing phase is likelier than usual.", "Spin–orbit coupling, left out unless a result names it, is strong in At. In our r²SCAN tests it raised four astatides' formation energies by 0.2 eV per At atom, lowered KAtF₄'s by as much, and narrowed the astatides' gaps by up to 0.9 eV.", "Astatine has no stable isotope, so this crystal is radioactive.", "The gap of a halide in r²SCAN+rVV10 is typically 25 to 35% too narrow, by our tests."], "structure": {"cell": {"a": 7.106, "b": 8.103, "c": 10.105}, "sites": [["Nb", "4e", 0.2242, 0, 0], ["At", "4i", 0, 0, 0.2324], ["Cl", "4j", 0.5, 0, 0.1623], ["Cl", "8n", 0.2418, 0.2864, 0]], "relaxed_in": "r²SCAN+rVV10", "before_relaxation": {"source": "a guess, made by putting other elements into another crystal's structure, with its cell estimated from like compounds, by learned potentials and a fit to DFT's volumes", "space_group": "C2/m", "cell": {"a": 13.402, "b": 7.098, "c": 8.823, "beta": 130.35}, "sites": [["Nb", "4g", 0, 0.2264, 0], ["At", "4i", 0.2334, 0, 0.2187], ["Cl", "4i", 0.3398, 0, 0.8495], ["Cl", "8j", 0.0089, 0.2416, 0.2706]]}}, "values": {"formation_energy_eV_per_atom": -1.289, "energy_above_hull_meV_per_atom": 26, "band_gap_eV": 1.19, "gap_is_direct": false, "least_direct_gap_eV": 1.22, "density_g_per_cm3": 4.67, "volume_Å3_per_atom": 29.09, "magnetic_order": "none", "formation_energy_with_spin_orbit_eV_per_atom": -1.264, "band_gap_with_spin_orbit_eV": 1.17, "least_direct_gap_with_spin_orbit_eV": 1.18, "dimensions_of_bonding": 1, "is_polar": false, "nearest_neighbours_Å": {"Nb–Cl": 2.32, "Nb–At": 2.84}, "neighbours": {"Nb": "4 Cl (2 at 2.32 and 2 at 2.56 Å), 2 At at 2.84 Å and 1 Nb at 3.19 Å [NbCl₄At₂ octahedron, angles 80 to 112°]", "At": "2 Nb at 2.84 Å (68° apart)", "Cl1": "2 Nb at 2.56 Å (100° apart)", "Cl2": "1 Nb at 2.32 Å"}, "lowest_mixture_of_other_formulas": [{"formula": "Nb3Cl8", "space_group": "P-3m1", "share_of_atoms": 0.55, "formation_energy_eV_per_atom": -1.655, "structure_is_from": "the Materials Project"}, {"formula": "NbCl4", "space_group": "C2/m", "share_of_atoms": 0.25, "formation_energy_eV_per_atom": -1.619, "structure_is_from": "the Materials Project"}, {"formula": "At", "share_of_atoms": 0.2}], "energy_above_that_mixture_meV_per_atom": 26}, "notes_on_the_results": {"notes": ["The crystal's relaxation began in space group C2/m with 10 atoms in the primitive cell, and ended within 0.03 Å of the higher symmetry of space group Immm.", "Through its 4 Cl, Nb shares an edge with 1 Nb. That count leaves out At.", "The strongest bonds, judged by their lengths, form chains, and the shortest contact between those is Cl–Cl at 3.46 Å.", "Another structure of this formula, one built by analogy with a form of NbICl₃, in space group C2/m, is level with the crystal, and has nearly the same volume.", "No lower state came from starting with parallel or opposed spins.", "The band gap is indirect, from a point near k = (0, 0.53, 0.02) to Γ. The least direct gap lies at a point near k = (0, 0.28, 0). Here k is in the reciprocal axes of the conventional cell."]}, "run_times": {"relaxation_and_ground_state": ["The learned potential PET-MAD, first guess at the structure, which DFT may not use (10 atoms): 10 s on 4 vCPUs (Intel Xeon).", "Our DFT code, r²SCAN+rVV10 single point, 4 runs (10 atoms): from 15 s (24 k-points, light settings) to 63 s (24 k-points, spin-polarised, light settings) on 4 vCPUs (Intel Xeon), summing to 2.8 min.", "Our DFT code, r²SCAN+rVV10 relaxation, 3 runs (10 atoms): from 27 s (45 k-points, 7 steps) to 3.5 min (36 k-points, 26 steps) on 16 vCPUs, summing to 4.8 min.", "Our DFT code, r²SCAN+rVV10 single point with band energies (10 atoms, 45 k-points, bands at 76 k-points): 16 s on 16 vCPUs (Intel Xeon).", "Our DFT code, r²SCAN+rVV10 single point with band energies (10 atoms, 45 k-points, bands at 24 k-points): 34 s on 4 vCPUs (Intel Xeon).", "Our DFT code, r²SCAN+rVV10+SOC single point with band energies (10 atoms, 24 k-points, bands at 14 k-points): 18 s on 16 vCPUs (AMD EPYC).", "Together these used 1.7 vCPU-hours."]}}